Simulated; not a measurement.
{"formula": "Nb8Al", "space_group": "Fmmm", "property": "orbital make-up of the electronic states", "method": {"name": "r²SCAN, with Löwdin's projections of the states", "program": "our DFT code", "known_error": "In our tests on 61 crystals, our DFT code and VASP agreed within 0.05 eV on a centre and 1 point on a share nine times in ten, but another choice of orbitals often changes a share by 10 to 60% of itself, and typically moves a centre by 0.1 eV, or by 0.3 for an early metal's d and 0.7 for a metal's p."}, "notes": ["Our DFT code projects the states on free atoms' orbitals, made orthogonal by Löwdin's method, and our own script averages over energy, so counts and shares are approximate.", "A shell's centre is the mean energy of the middle 80% of its filled states, over all its element's atoms, and its marks are the means around their 10% and 90% points. Its count includes its share of the bonds, so a formally empty shell has one too.", "Energies are from the Fermi level, and states are counted down to −17 eV. A shell may have gaps between its marks, so its centre is a mean and needn't be a level. Weight in a distant band can pull a mark far out, and the centre too.", "Densities of states are of both spins, and are converged to about 5%, except beside narrow peaks and in dips. Those at the Fermi level are averaged over about 0.1 eV, so beside a steep edge they take in its tail.", "The rest of the states lies in shells that aren't named, such as most elements' outer s, or in no orbital, as between the atoms. Most metals' empty p shells aren't projected on, so their neighbours' counts and shares take in part of that weight."], "structure": {"cell": {"a": 4.615, "b": 9.841, "c": 14.116}, "sites": [["Nb", "8h", 0, 0.3277, 0], ["Nb", "8i", 0, 0, 0.339], ["Nb", "16m", 0, 0.1649, 0.1664], ["Al", "4a", 0, 0, 0]], "relaxed_in": "r²SCAN", "starting_structure": "a calculated one from the Alexandria database"}, "values": {"filled_shells": {"Nb 4d": {"electrons_per_atom": 4.2, "centre_eV": -1.74, "lower_mark_eV": -3.5, "upper_mark_eV": -0.4}, "Al 3p": {"electrons_per_atom": 2.2, "centre_eV": -2.62, "lower_mark_eV": -4.2, "upper_mark_eV": -0.6}}, "states_at_the_fermi_level_per_eV_per_atom": 0.94, "mean_states_per_eV_per_atom_in_ranges_from_the_fermi_level": {"−1.5 to 0 eV": 1.32, "−0.3 to 0 eV": 1.05, "0 to 0.3 eV": 0.89, "0 to 1.5 eV": 0.7}, "shares_at_the_fermi_level_percent": {"Nb 4d": 85, "Al 3p": 3, "the rest": 12}, "states_at_the_fermi_level_per_eV_per_atom_of_its_element": {"Nb 4d": 0.9, "Al 3p": 0.28}}, "ground_state": {"method": "r²SCAN", "program": "our DFT code", "energy_above_hull_meV_per_atom": 54, "magnetic_order": "none"}, "notes_on_the_results": {"notes": ["Within 1.5 eV of the Fermi level the density of states, per eV and atom and averaged over about 0.1 eV, is highest (1.60) at −1.40 eV. It stays above half of that from −1.98 to +0.72 eV, which reaches beyond those 1.5 eV. Within 1.5 eV of the Fermi level it is lowest (0.33) at +1.35 eV."]}, "run_times": {"this_property": ["Our DFT code, r²SCAN single point with density of states (9 atoms, 9×9×9 k-mesh, 16×16×16 k-mesh for the density of states): 35 s on 16 vCPUs (AMD EPYC)."]}}